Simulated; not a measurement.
{"formula": "Cu2ZnAsS4", "space_group": "I-42m", "property": "relaxed structure and formation energy", "method": {"name": "r²SCAN", "program": "dft", "known_error": "On compounds other than oxides and halides in our tests, it missed measured formation enthalpies by 0.06 eV per atom and volumes by 1.6% on average. Its competing phases and elements may have used any of our builds. Put on one zero, their energies agreed within 0.13 meV per atom in nine of ten, but about one magnetic run in fifty ended in another state."}, "notes": ["A learned potential took the relaxation's first steps, and DFT finished it. No distortion of lower symmetry was looked for, except any that an order of spins or orbitals brings, so the crystal may be unstable against one.", "The hull is built from a list of measured and predicted phases of these elements, in the same method. Most of those were relaxed by a learned potential and then loosely by DFT, which in a few left the potential's cell as it was.", "In our tests the cohesive energies of 22 transition metals missed by 0.4 eV per atom on average, and a compound carries its elements' errors in proportion.", "The states at the Fermi level are averaged over about 0.1 eV.", "Our list of phases has no other structure of this formula, so none was compared."], "structure": {"cell": {"a": 5.366, "c": 10.717}, "sites": [["Cu", "4d", 0, 0.5, 0.25], ["Zn", "2a", 0, 0, 0], ["As", "2b", 0, 0, 0.5], ["S", "8i", 0.2457, 0.2457, 0.1321]], "relaxed_in": "r²SCAN", "before_relaxation": {"source": "a calculated one from the Alexandria database", "space_group": "I-42m", "cell": {"a": 5.425, "c": 10.793}, "sites": [["Cu", "4d", 0, 0.5, 0.25], ["Zn", "2a", 0, 0, 0], ["As", "2b", 0, 0, 0.5], ["S", "8i", 0.2461, 0.2461, 0.1329]]}}, "values": {"formation_energy_eV_per_atom": -0.356, "energy_above_hull_meV_per_atom": 120, "cohesive_energy_eV_per_atom": 3.35, "band_gap_eV": 0.0, "states_at_fermi_level_per_eV_per_atom": 0.38, "unenhanced_sommerfeld_coefficient_mJ_per_K2_per_mol_of_atoms": 0.89, "density_g_per_cm3": 4.26, "volume_Å3_per_atom": 19.29, "magnetic_order": "none", "dimensions_of_bonding": 3, "is_polar": false, "nearest_neighbours_Å": {"Cu–S": 2.28, "Zn–S": 2.34, "As–S": 2.39}, "neighbours": {"Cu": "4 S at 2.28 Å [CuS₄ tetrahedron]", "Zn": "4 S at 2.34 Å [ZnS₄ tetrahedron]", "As": "4 S at 2.39 Å [AsS₄ tetrahedron]", "S": "2 Cu at 2.28 Å, 1 Zn at 2.34 Å and 1 As at 2.39 Å"}, "shortest_distances_of_other_pairs_Å": {"Cu–Zn": 3.79, "Cu–Cu": 3.79}, "lowest_mixture_of_other_formulas": [{"formula": "Cu9As4S12", "space_group": "R3", "share_of_atoms": 0.694, "formation_energy_eV_per_atom": -0.323, "structure_is_by_analogy": true}, {"formula": "ZnS", "space_group": "F-43m", "share_of_atoms": 0.25, "formation_energy_eV_per_atom": -0.982, "structure_is_from": "the Materials Project"}, {"formula": "As2S3", "space_group": "P2_1/c", "share_of_atoms": 0.035, "formation_energy_eV_per_atom": -0.168, "structure_is_from": "the Materials Project"}, {"formula": "S", "share_of_atoms": 0.021}], "energy_above_that_mixture_meV_per_atom": 120}, "notes_on_the_results": {"notes": ["Through its 4 S, Cu shares corners with 4 Cu (Cu–S–Cu 113°), 4 Zn and 4 As. Through its 4 S, Zn shares corners with 8 Cu and 4 As. Through its 4 S, As shares corners with 8 Cu and 4 Zn.", "The formation energy is relative to fcc Cu, hcp Zn, black As (not its usual form) and orthorhombic S₈.", "No lower state came from starting with parallel or opposed spins. The first, coarse run had moments, which died in the relaxation."]}, "run_times": {"relaxation_and_ground_state": ["The learned potential PET-MAD, first guess at the structure, which DFT may not use (8 atoms): 13 s on 4 vCPUs (Intel Xeon).", "r²SCAN single point, 10 runs: from 8 s (8 atoms, 200 k-points, light settings) to 20 s (16 atoms, 100 k-points, spin-polarised, light settings) on 4 vCPUs, summing to 2.1 min.", "r²SCAN single point, 2 runs (16 atoms, 128 k-points, spin-polarised, light settings): 9 to 12 s each on 16 vCPUs (AMD EPYC).", "r²SCAN relaxation, 2 runs (8 atoms, 245 k-points, spin-polarised, 5 steps): 12 s each on 16 vCPUs (AMD EPYC).", "r²SCAN single point with band energies (8 atoms, 288 k-points, bands at 153 k-points): 26 s on 4 vCPUs (Intel Xeon).", "Together these used 23 vCPU-minutes."]}}